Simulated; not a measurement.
{"formula": "Ti2Co3Ni3", "space_group": "Pmmm", "property": "relaxed structure and formation energy", "method": {"name": "r²SCAN", "program": "dft", "known_error": "On magnetic metals in our tests, it missed measured formation enthalpies by 0.08 eV per atom and volumes by 2% on average. Its competing phases and elements may have used any of our builds. Put on one zero, their energies agreed within 0.13 meV per atom in nine of ten, but about one magnetic run in fifty ended in another state."}, "notes": ["A learned potential took the relaxation's first steps, and DFT finished it. No distortion of lower symmetry was looked for, except any that an order of spins or orbitals brings, so the crystal may be unstable against one.", "The hull is built from a list of measured and predicted phases of these elements, in the same method. Most of those were relaxed by a learned potential and then loosely by DFT, which in a few left the potential's cell as it was.", "In our tests the cohesive energies of 22 transition metals missed by 0.4 eV per atom on average, and a compound carries its elements' errors in proportion.", "The states at the Fermi level are averaged over about 0.1 eV.", "A label such as Co1 counts that element's sites, in the structure's order.", "The formation energy is relative to ω-Ti (lower in r²SCAN than its usual form), ferromagnetic fcc Co (lower in r²SCAN than its usual form) and ferromagnetic fcc Ni.", "Our list of phases has no other structure of this formula, so none was compared.", "r²SCAN puts the magnetic metals Cr, Fe and Co too low in energy beside many of their compounds, so one that has been made can seem unstable, most of all where that element is among its competing phases. In our tests, the formation energies of CoSb, Co₂P, Zr₂Co, HfCo₂, FeGe, FeSi and Cr₃Si lay about 0.1 to 0.2 eV per atom above measured ones, but those of Pt's alloys with Cr or Fe (CrPt₃, FePt, FePt₃ and Fe₃Pt) lay about as far below.", "r²SCAN can give a metal moments that are too large, or that the real one lacks, and can choose the wrong order."], "values": {"formation_energy_eV_per_atom": -0.312, "energy_above_hull_meV_per_atom": 22, "cohesive_energy_eV_per_atom": 5.0, "band_gap_eV": 0.0, "states_at_fermi_level_per_eV_per_atom": 0.32, "unenhanced_sommerfeld_coefficient_mJ_per_K2_per_mol_of_atoms": 0.75, "density_g_per_cm3": 8.13, "volume_Å3_per_atom": 11.45, "magnetic_order": "ferromagnetic", "kind_of_order_is_decided_in_this_method": true, "net_moment_μB_per_formula_unit": 2.63, "dimensions_of_bonding": 3, "is_polar": false, "nearest_neighbours_Å": {"Co–Co": 2.51, "Ti–Ni": 2.51, "Ni–Ni": 2.52}, "neighbours": {"Ti": "6 Ni (2 at 2.51, 2 at 2.54 and 2 at 2.56 Å) and 6 Co (4 at 2.52 and 2 at 2.53 Å) [cuboctahedron]", "Co1": "4 Co at 2.51 Å, 4 Ni at 2.52 Å and 4 Ti at 2.53 Å [cuboctahedron]", "Co2": "2 Co at 2.51 Å, 4 Ti at 2.52 Å and 6 Ni (2 at 2.53, 2 at 2.54 and 2 at 2.56 Å) [cuboctahedron]", "Ni1": "4 Ni at 2.52 Å, 4 Co at 2.54 Å and 4 Ti at 2.56 Å [cuboctahedron]", "Ni2": "4 Ti at 2.51 Å and 8 Co (4 at 2.52 and 4 at 2.53 Å) [cuboctahedron]", "Ni3": "4 Ni at 2.52 Å, 4 Ti at 2.54 Å and 4 Co at 2.56 Å [cuboctahedron]"}, "shortest_distances_of_other_pairs_Å": {"Ti–Ti": 3.53}, "lowest_mixture_of_other_formulas": [{"formula": "TiNi3", "space_group": "P6_3/mmc", "share_of_atoms": 0.5, "formation_energy_eV_per_atom": -0.465, "structure_is_from": "the Materials Project"}, {"formula": "TiCo", "space_group": "Pm-3m", "share_of_atoms": 0.25, "formation_energy_eV_per_atom": -0.408, "structure_is_from": "the Materials Project"}, {"formula": "Co", "share_of_atoms": 0.25}], "energy_above_that_mixture_meV_per_atom": 22}, "structure": {"cell": {"a": 3.59, "b": 3.535, "c": 7.217}, "sites": [["Ti", "2q", 0, 0, 0.2467], ["Co", "1b", 0.5, 0, 0], ["Co", "2t", 0.5, 0.5, 0.2478], ["Ni", "1d", 0.5, 0, 0.5], ["Ni", "1e", 0, 0.5, 0], ["Ni", "1g", 0, 0.5, 0.5]], "relaxed_in": "r²SCAN", "before_relaxation": {"source": "a calculated one from the Alexandria database", "space_group": "Pmmm", "cell": {"a": 3.573, "b": 3.584, "c": 7.298}, "sites": [["Ti", "2q", 0, 0, 0.2463], ["Co", "1b", 0.5, 0, 0], ["Co", "2t", 0.5, 0.5, 0.2483], ["Ni", "1d", 0.5, 0, 0.5], ["Ni", "1e", 0, 0.5, 0], ["Ni", "1g", 0, 0.5, 0.5]]}}, "notes_on_the_results": {"notes": ["The relaxed crystal is itself among the listed phases, one from Alexandria."]}, "run_times": {"relaxation_and_ground_state": ["The learned potential PET-OMat, first guess at the structure, which DFT may not use (8 atoms): 8 s on 4 vCPUs (AMD EPYC).", "r²SCAN single point, 2 runs (8 atoms, spin-polarised): 25 s (100 k-points) and 49 s (486 k-points, light settings) on 4 vCPUs (AMD EPYC).", "r²SCAN single point (16 atoms, 256 k-points, spin-polarised, light settings): 61 s on 16 vCPUs (AMD EPYC).", "r²SCAN relaxation, 4 runs (spin-polarised): from 16 s (8 atoms, 432 k-points, 6 steps) to 61 s (16 atoms, 484 k-points, 5 steps) on 16 vCPUs (AMD EPYC), summing to 2.5 min.", "r²SCAN single point, 7 runs (8 atoms, light settings): from 11 s (486 k-points) to 21 s (486 k-points, spin-polarised) on 4 vCPUs (AMD EPYC), summing to 2.1 min.", "r²SCAN single point, 17 runs (spin-polarised): from 14 s (16 atoms, 252 k-points, light settings) to 42 s (16 atoms, 504 k-points) on 16 vCPUs (AMD EPYC), summing to 6.9 min.", "r²SCAN relaxation, with its SCF unconverged (16 atoms, 224 k-points, spin-polarised, 2 steps): 3.1 min on 16 vCPUs (AMD EPYC).", "r²SCAN relaxation (16 atoms, 224 k-points, spin-polarised, 6 steps): 8.6 min on 16 vCPUs (AMD EPYC).", "r²SCAN single point with band energies (8 atoms, 968 k-points, bands at 414 k-points, spin-polarised): 25 s on 16 vCPUs (AMD EPYC).", "Together these used 6.2 vCPU-hours."]}}